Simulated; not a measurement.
{"formula": "Pt2InBi", "space_group": "P-6m2", "property": "band gap", "method": {"name": "HSE06, without phonons or spin–orbit coupling, but for the values that name the coupling", "program": "dft", "known_error": "In our tests HSE06 closed several narrow gaps, of up to 0.3 eV, and an optical one of 0.75 eV. A zero can also be false where the real crystal has a lower symmetry."}, "values": {"band_gap_eV": 0.0, "band_gap_with_spin_orbit_eV": 0.0}, "structure": {"cell": {"a": 4.247, "c": 5.517}, "sites": [["Pt", "2g", 0, 0, 0.2444], ["In", "1c", "1/3", "2/3", 0], ["Bi", "1f", "2/3", "1/3", 0.5]], "relaxed_in": "r²SCAN", "starting_structure": "a calculated one, made by putting other elements into a structure from the Materials Project or the Crystallography Open Database and relaxing it with the learned potential PET-OMat"}, "ground_state": {"method": "r²SCAN", "program": "dft", "energy_above_hull_meV_per_atom": 10, "band_gap_eV": 0.0, "band_gap_with_spin_orbit_eV": 0.0, "magnetic_order": "none"}, "notes_on_the_results": {"notes": ["When HSE06 is made self-consistent with spin–orbit coupling, there is still no gap."]}, "run_times": {"this_property": ["HSE06 single point with band energies (4 atoms, 245 k-points, bands at 6 k-points): 46 s on 16 vCPUs (AMD EPYC).", "r²SCAN+SOC single point with band energies (4 atoms, 384 k-points, with a search for the band edges over many further k-points): 9 s on 16 vCPUs (AMD EPYC).", "HSE06+SOC single point with band energies (4 atoms, 245 k-points, bands at 3 k-points): 4.0 min on 16 vCPUs (AMD EPYC).", "Together these used 79 vCPU-minutes."]}}